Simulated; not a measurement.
{"title": "Co-reactant's ligand exchange, on amorphous InGaZnO₄ with 6.9 OH per nm²: first HfCp(NMe₂)₃ binds at O–H and loses NMe₂ as HNMe₂; and in this step H₂O replaces the grafted group's NMe₂ with OH, releasing HNMe₂", "sort": "co-reactant's ligand exchange", "process": "Steps of this sort occur in a co-reactant's half-cycle of atomic layer deposition. These molecules and this surface are one of many combinations that were calculated for comparison, and need not be a working process.", "equation": "O–Hf(C₅H₅)(NMe₂)₂* + H₂O → O–Hf(C₅H₅)(NMe₂)(OH)* + HNMe₂", "notation": "A star marks what is bound to the surface. The atoms before a grafted atom count the surface's hydrogens that its ligands have taken, and it may be bonded to more. Cp is cyclopentadienyl and NMe₂ is dimethylamido.", "surface": "amorphous InGaZnO₄ with 6.9 OH per nm², carrying the product of O–H* + HfCp(NMe₂)₃ → O–Hf(C₅H₅)(NMe₂)₂* + HNMe₂. Its Hf atom is bonded to two O of the face's own", "molecules": ["HfCp(NMe₂)₃, (cyclopentadienyl)tris(dimethylamido)hafnium", "H₂O, water", "HNMe₂, dimethylamine"], "series": [{"series": "on several surfaces: first HfCp(NMe₂)₃ binds at X–H and loses NMe₂ as HNMe₂; and in this step H₂O replaces the grafted group's NMe₂ with OH, releasing HNMe₂", "what_changes": "the surface", "here": "amorphous InGaZnO₄ with 6.9 OH per nm²"}, {"series": "on amorphous InGaZnO₄ with 6.9 OH per nm²: first M(C₅H₅)(NMe₂)₃ binds at O–H and loses NMe₂ as HNMe₂; and in this step H₂O replaces the grafted group's NMe₂ with OH, releasing HNMe₂", "what_changes": "the central atom M", "here": "Hf"}, {"series": "on amorphous InGaZnO₄ with 6.9 OH per nm²: first a precursor of Hf binds at O–H and loses NMe₂ as HNMe₂; and in this step H₂O replaces the grafted group's NMe₂ with OH, releasing HNMe₂", "what_changes": "the rest of the precursor", "here": "HfCp(NMe₂)₃"}], "method": {"slab": "The slab was cut from a glass that the learned potential PET-MAD-S 1.6 quenched from the melt, and that r²SCAN+rVV10 relaxed to zero stress. Its lower part is held, and carries three split water molecules. That potential placed the water, and annealed the slab, and r²SCAN+rVV10 then chose among several forms. This is one patch of 1.2 nm² of one glass, whose sites differ from each other and from other patches'. For this record DFT relaxed all but the 49 held atoms of the slab's 133 (Ga₁₂HfIn₁₂Zn₁₂C₉H₃₀N₂O₅₅), in a periodic cell of 10.83 by 10.76 Å at 88° (1.16 nm²) that is 30 Å high.", "dft": "Plane-wave PAW DFT in our DFT code, with a cutoff of 540 eV (around which the plane waves fade out), the Γ point alone, Gaussian smearing of 0.01 eV and a dipole correction. Each gas is one molecule in a box, at the same cutoff. Structures were converged on r²SCAN+rVV10's own forces, to 0.03 eV/Å unless a doubt says otherwise, by our optimiser, in which a learned potential only chooses the next point. Each energy is then a single point with a search for lower electronic states, magnetic ones included. The values in HSE06-D3(BJ), rev-vdW-DF2 and RPBE are such single points on r²SCAN+rVV10's structures, and not those methods' own minima or saddles. RPBE has no dispersion term, so can put a state that dispersion binds, as it does a large adsorbed molecule, far too high. The values on a finer k-mesh are single points on the same structures. VASP 6.6.1 repeated r²SCAN+rVV10's single points, with its own PAW datasets and a cutoff of 600 eV.", "search": "Paths were searched with the potential PET-MAD (PET-MAD-S 1.6, learned from r²SCAN without spin), with D3(BJ) added. From 5 choices of reacting atoms it relaxed 292 poses with the bonds half made, tried to climb from 39 of them to saddles, and drove the bonds from 30 other starts, and found 25 paths, repeats included. The choices were of these sorts: at the grafted Hf, with the molecule's hydrogen going straight to the NMe₂; at the grafted Hf, with the molecule's proton passed on by an OH bonded to two Zn; at the grafted Hf, with the molecule's proton passed on by an OH bonded to one Ga. A second learned potential made 149 further searches for saddles and relaxed 200 poses of the adsorbed gas. The path that is given began as the second potential's proposal. 6 of the lowest paths were then tried in DFT. The record gives one that runs downhill from the gas if there is one, and otherwise the lowest, preferring those without side reactions. Each saddle has a negative curvature in DFT, and was followed down on both sides. A lower path, or another reaction altogether, may exist. Any barrier between the gas and the path's start wasn't searched for in DFT.", "zero_point_terms": "They are harmonic, from the vibrations of 18 atoms at and around the reacting bonds, with all the others held. Each is for r²SCAN+rVV10's own states, and needn't suit a method whose value is between others.", "warnings": "The optimiser's points go through the program's interface for dynamics, which can warn of a trajectory's energy whenever the search jumps to an unrelated structure. A real change of electronic state at a given structure shows against its single point, and is then listed as a doubt."}, "known_errors": ["This sort of step missed our check against measurements. Against 4 measured apparent activation energies, of silanes with silica's OH and of water with Al–CH₃, with zero-point terms added, r²SCAN+rVV10 was off by 0.27 eV on average (31% of their mean size), and too low in 2. On the same structures the error was 0.26 eV (30%) in HSE06-D3(BJ), 0.28 eV (33%) in rev-vdW-DF2, 0.48 eV (56%) in RPBE. Of 5 differences over 0.3 eV between those cases, r²SCAN+rVV10 had the right sign in 3, and was off by 0.45 eV (55%) on average. One reference was measured in supercritical CO₂, and one is our slope through two measured rates. No barrier of a metal precursor, or on a nitride, was checked. As a rough test of energies, one molecule's ligand exchanges in r²SCAN+rVV10 released this share of a whole cycle's measured heat, which includes the film's condensation: 72% for Al₂O₃.", "In 97 random steps of this kind, searched with one potential, a second search with twice the tries found a path more than 0.1 eV lower, or one with no barrier, in 16, where barriers averaged 0.9 eV. Three slower ones hadn't ended, and neither search can find a mechanism that wasn't among its routes.", "On our structures, mostly of non-metals, VASP's single points repeated 133 of r²SCAN+rVV10's barriers to 0.008 eV on average (1% of their mean size), and 159 reaction energies to 0.012 eV (1%). A finer k-mesh moved such values by under 0.01 eV on average (under 1%), and by 0.17 eV at most.", "Energies are electronic ones, extrapolated to no smearing, with no zero-point, thermal or entropy terms and no spin–orbit coupling. They hold for this slab and coverage, and the slab's size wasn't varied for this case."], "doubts": ["Some of these results are doubtful; see the notes after them."], "reacting_bonds": {"site_and_mechanism": "at the grafted Hf, with the molecule's hydrogen going straight to the NMe₂", "bonds_to_form": ["H135–N126", "Hf105–O134"], "bonds_to_break": ["O134–H135"], "bonds_free_to_break_or_stay": ["Ga81–N126", "Hf105–N126"]}, "outcome": "One saddle was found on the path. The path's largest rise is from the path's end to the products apart.", "values": [{"quantity": "barrier"}, {"quantity": "saddle's energy from the gas"}, {"quantity": "reverse barrier"}, {"quantity": "largest rise", "definition": "Each method's own largest rise from one state to a later one, between the reactants and the products, among the states that it calculated. In r²SCAN+rVV10 it's from the path's end to the products apart.", "eV": {"r²SCAN+rVV10": 1.81, "HSE06-D3(BJ)": 1.71, "rev-vdW-DF2": 1.69, "RPBE": 0.58, "r²SCAN+rVV10 on a finer k-mesh": 1.81, "r²SCAN+rVV10 in VASP": 1.85}, "agreement": "The slab's 3 methods with dispersion span 0.12 eV, or 7% of r²SCAN+rVV10's value.", "zero_point_term_to_add_eV": {"r²SCAN+rVV10": -0.12}}, {"quantity": "adsorption energy", "definition": "The energy of the adsorbed complex less that of the reactants apart. It's negative where the gas binds, before it reacts. Only places near the reacting sites were searched.", "eV": {"r²SCAN+rVV10": -0.99, "HSE06-D3(BJ)": -0.92, "rev-vdW-DF2": -0.88, "RPBE": -0.28, "r²SCAN+rVV10 on a finer k-mesh": -0.99, "r²SCAN+rVV10 in VASP": -1.01}, "agreement": "The slab's 3 methods with dispersion agree on the sign, and span 0.11 eV, or 11% of r²SCAN+rVV10's value. RPBE, without dispersion, has the same sign as r²SCAN+rVV10.", "zero_point_term_to_add_eV": {"r²SCAN+rVV10": 0.12}}, {"quantity": "reaction energy", "definition": "The energy of the products apart less that of the reactants apart. It's negative where the step releases energy. The surface after was relaxed from this path's end, and may not be in its lowest form.", "eV": {"r²SCAN+rVV10": 0.5, "HSE06-D3(BJ)": 0.49, "rev-vdW-DF2": 0.5, "RPBE": 0.03, "r²SCAN+rVV10 on a finer k-mesh": 0.49, "r²SCAN+rVV10 in VASP": 0.51}, "agreement": "The slab's 3 methods with dispersion agree on the sign, and span 0.01 eV, or 2% of r²SCAN+rVV10's value.", "zero_point_term_to_add_eV": {"r²SCAN+rVV10": 0.02}}, {"quantity": "reaction energy to the lowest product found", "definition": "The same equation's energy, to the lowest product of a separate search over sites and conformers, which a learned potential proposed and DFT relaxed. No path to that product was calculated. This case's series take this value. Its route or site, before it relaxed: at the grafted Hf, with the molecule's hydrogen going straight to the NMe₂. In it O134 is bonded to H136 and Hf105.", "eV": {"r²SCAN+rVV10": -0.53, "HSE06-D3(BJ)": -0.49, "rev-vdW-DF2": -0.52, "RPBE": -1.06, "r²SCAN+rVV10 on a finer k-mesh": -0.53, "r²SCAN+rVV10 in VASP": -0.53}, "agreement": "The slab's 3 methods with dispersion agree on the sign, and span 0.04 eV, or 8% of r²SCAN+rVV10's value. RPBE, without dispersion, has the same sign as r²SCAN+rVV10."}, {"quantity": "reaction energy before anything leaves", "definition": "The energy of the path's end less that of the reactants apart.", "eV": {"r²SCAN+rVV10": -1.32, "HSE06-D3(BJ)": -1.22, "rev-vdW-DF2": -1.19, "RPBE": -0.56, "r²SCAN+rVV10 on a finer k-mesh": -1.32, "r²SCAN+rVV10 in VASP": -1.33}, "agreement": "The slab's 3 methods with dispersion agree on the sign, and span 0.13 eV, or 10% of r²SCAN+rVV10's value. RPBE, without dispersion, has the same sign as r²SCAN+rVV10.", "zero_point_term_to_add_eV": {"r²SCAN+rVV10": 0.13}}, {"quantity": "desorption energy of what leaves", "definition": "The energy of the products apart less that of the path's end. It includes the surface's relaxation afterwards, and no barrier to it was searched for.", "eV": {"r²SCAN+rVV10": 1.81, "HSE06-D3(BJ)": 1.71, "rev-vdW-DF2": 1.69, "RPBE": 0.58, "r²SCAN+rVV10 on a finer k-mesh": 1.81, "r²SCAN+rVV10 in VASP": 1.85}, "agreement": "The slab's 3 methods with dispersion agree on the sign, and span 0.12 eV, or 7% of r²SCAN+rVV10's value. RPBE, without dispersion, has the same sign as r²SCAN+rVV10.", "zero_point_term_to_add_eV": {"r²SCAN+rVV10": -0.12}}], "notes": ["Where two minima follow each other on the path, the saddle between them wasn't located. They can differ in conformation or in bonding.", "The first search's path had its top at -0.16 eV from the reactants apart in r²SCAN+rVV10, and a saddle at which none of the step's bonds was clearly changing. So the search was repeated from another seed. This record gives the second path. The first's last energy is +0.50 eV."], "states": {"about": "All of these are r²SCAN+rVV10's, unless a key names another method. An atom's number is its place in the cell, and a bonded neighbour is any atom within about 1.3 times the sum of the covalent radii, which at a saddle can be a mere contact. Energies count from the surface before the step, with any arriving gas far away. An imaginary wavenumber is from DFT's curvature along a direction that the optimiser's model gave, so its size is a lower limit. Stiff vibrations are the harmonic ones above 1300 cm⁻¹, of the atoms around the reacting bonds alone. A slab's gap and edges are those of the whole thin slab at its k-points, surface states and underside included, so they aren't the material's own. Where a molecule has no bound empty level, its LUMO is a state of its box. The dipole is the whole cell's, and is positive where its positive end is on top.", "in_order": [{"state": "the surface before the step", "is": "a minimum", "lengths_Å": {"Ga81–N126": 1.96, "Hf105–N126": 2.39}, "bonded_neighbours_Å": {"Ga81": "O66 1.83, O67 1.85, O79 1.89, N126 1.96", "Hf105": "N117 2.04, N126 2.39, O82 2.07, O69 2.09, C109 2.54, C110 2.56, C108 2.58, C106 2.59, C107 2.59", "N126": "C127 1.48, C125 1.48, Ga81 1.96, Hf105 2.39"}, "bader_charges_e": {"Ga81": 1.89, "Hf105": 2.46, "N126": -1.23}, "gap_eV": {"r²SCAN+rVV10": 1.1, "HSE06-D3(BJ)": 1.98}, "band_edges_from_the_vacuum_eV": {"r²SCAN+rVV10": {"highest_filled": -4.81, "lowest_empty": -3.7}, "HSE06-D3(BJ)": {"highest_filled": -5.36, "lowest_empty": -3.39}}, "dipole_e_Å": -0.18}, {"state": "the arriving gas", "is": "a molecule of H₂O", "lengths_Å": {"O134–H135": 0.96}, "stiff_vibrations_per_cm": [1642, 3811, 3913], "bonded_neighbours_Å": {"O134": "H135 0.96, H136 0.96", "H135": "O134 0.96"}, "bader_charges_e": {"O134": -1.13, "H135": 0.57}, "homo_lumo_gap_eV": {"r²SCAN+rVV10": 7.22, "HSE06-D3(BJ)": 7.97}}, {"state": "the adsorbed complex", "is": "a minimum off the path, the lowest that was found with the gas whole, which may lie at another site", "energy_eV": -0.99, "lengths_Å": {"O134–H135": 0.97, "H136–O66": 1.63, "O134–H104": 1.68}, "bonded_neighbours_Å": {"O66": "H101 0.97, Ga81 1.85", "H104": "O76 1.00", "O134": "H135 0.97, H136 1.00", "H135": "O134 0.97", "H136": "O134 1.00"}, "bader_charges_e": {"O66": -1.27, "H104": 0.65, "O134": -1.25, "H135": 0.58, "H136": 0.64, "sum over the atoms from the gas": -0.02}, "gap_eV": {"r²SCAN+rVV10": 1.1, "HSE06-D3(BJ)": 1.97}, "dipole_e_Å": -0.21}, {"state": "the path's start", "is": "a minimum", "energy_eV": -0.34, "lengths_Å": {"H135–N126": 3.66, "Hf105–O134": 2.37, "O134–H135": 0.96, "Ga81–N126": 1.96, "Hf105–N126": 2.5}}, {"state": "intermediate 1", "is": "a minimum", "energy_eV": -0.42, "lengths_Å": {"H135–N126": 3.68, "Hf105–O134": 2.35, "O134–H135": 0.98, "Ga81–N126": 1.9, "Hf105–N126": 3.49}}, {"state": "the saddle", "is": "a saddle", "energy_eV": -0.23, "lengths_Å": {"H135–N126": 2.49, "Hf105–O134": 2.32, "O134–H135": 0.97, "Ga81–N126": 1.9, "Hf105–N126": 3.54}, "angles_deg": {"O134–H135–N126": 122, "Ga81–N126–H135": 96, "Hf105–N126–H135": 47, "H135–O134–Hf105": 95, "N126–Hf105–O134": 60}, "imaginary_wavenumber_per_cm": 218, "bonded_neighbours_Å": {"Ga81": "O66 1.85, O67 1.86, O79 1.90, N126 1.90", "Hf105": "O82 2.01, O69 2.06, O134 2.32, N117 2.04, C109 2.54, C110 2.55, C108 2.57, C106 2.59, C107 2.62", "N126": "C125 1.46, C127 1.46, Ga81 1.90", "O134": "H136 0.96, H135 0.97, Hf105 2.32", "H135": "O134 0.97"}, "bader_charges_e": {"Ga81": 1.89, "Hf105": 2.5, "N126": -1.2, "O134": -1.2, "H135": 0.62}, "gap_eV": {"r²SCAN+rVV10": 1.19, "HSE06-D3(BJ)": 2.07}, "dipole_e_Å": -0.06}, {"state": "the path's end", "is": "a minimum", "energy_eV": -1.32, "lengths_Å": {"H135–N126": 1.04, "Hf105–O134": 2.06, "O134–H135": 1.78, "Ga81–N126": 2.0, "Hf105–N126": 3.76}, "bonded_neighbours_Å": {"Ga81": "O66 1.82, O67 1.82, O79 1.86, N126 2.00", "Hf105": "O134 2.06, O82 2.07, O69 2.08, N117 2.09, C109 2.58, C108 2.58, C110 2.58, C106 2.61, C107 2.62", "N126": "H135 1.04, C127 1.48, C125 1.48, Ga81 2.00", "O134": "H136 0.96, Hf105 2.06", "H135": "N126 1.04"}, "bader_charges_e": {"Ga81": 1.91, "Hf105": 2.52, "N126": -1.16, "O134": -1.25, "H135": 0.48}, "gap_eV": {"r²SCAN+rVV10": 1.18, "HSE06-D3(BJ)": 2.07}, "dipole_e_Å": -0.08}, {"state": "the surface after the step", "is": "a minimum", "lengths_Å": {"Hf105–O134": 2.01}, "stiff_vibrations_per_cm": [3780, 3883], "bonded_neighbours_Å": {"Ga81": "O67 1.82, O66 1.82, O79 1.83, O42 1.96", "Hf105": "O134 2.01, O69 2.05, O82 2.16, N117 2.11, C110 2.54, C109 2.55, C106 2.58, C108 2.59, C107 2.62", "O134": "H136 0.96, Hf105 2.01"}, "bader_charges_e": {"Ga81": 1.94, "Hf105": 2.52, "O134": -1.24}, "gap_eV": {"r²SCAN+rVV10": 0.77, "HSE06-D3(BJ)": 1.63}, "band_edges_from_the_vacuum_eV": {"r²SCAN+rVV10": {"highest_filled": -5.11, "lowest_empty": -4.34}, "HSE06-D3(BJ)": {"highest_filled": -5.69, "lowest_empty": -4.06}}, "dipole_e_Å": -0.61, "other_bonds_since_the_reactants": "O42–Ga81 formed, and O42–Zn48 parted"}, {"state": "the leaving gas", "is": "a molecule of C₂H₇N", "lengths_Å": {"H135–N126": 1.01}, "bonded_neighbours_Å": {"N126": "H135 1.01, C127 1.45, C125 1.45", "H135": "N126 1.01"}, "bader_charges_e": {"N126": -1.03, "H135": 0.34}, "homo_lumo_gap_eV": {"r²SCAN+rVV10": 5.14, "HSE06-D3(BJ)": 5.58}}]}, "structures": {"about": "Positions in Å of the reacting groups and the atoms that hold them, with the vacuum along +z. The slab is periodic in its plane, so two bonded atoms may be printed a cell apart. The minima and saddles are r²SCAN+rVV10's.", "the path's start": "O66 6.23 5.68 16.21; O67 8.24 7.93 16.07; O79 9.07 5.04 15.42; Ga81 7.99 6.16 16.50; Hf105 10.84 5.44 18.65; C125 7.61 6.44 19.20; N126 8.37 5.52 18.32; C127 7.70 4.20 18.36; H128 7.71 6.15 20.25; H129 7.96 7.46 19.08; H130 6.54 6.41 18.96; H131 8.25 3.48 17.75; H132 6.67 4.26 17.98; H133 7.66 3.81 19.38; O134 10.35 7.62 19.45; H135 10.35 7.79 20.40; H136 11.34 7.68 19.14", "the saddle": "O66 6.09 5.57 15.98; O67 8.22 7.84 15.95; O79 9.06 5.00 15.57; Ga81 7.79 6.11 16.46; Hf105 11.44 5.59 18.66; C125 7.17 6.71 19.13; N126 7.92 5.75 18.32; C127 7.42 4.41 18.58; H128 7.38 6.57 20.20; H129 7.41 7.74 18.85; H130 6.08 6.61 19.02; H131 7.97 3.68 17.98; H132 6.35 4.29 18.34; H133 7.55 4.13 19.63; O134 10.26 7.40 19.53; H135 9.66 7.47 18.77; H136 9.69 7.16 20.27", "the path's end": "O66 6.20 5.59 16.10; O67 8.30 7.90 15.81; O79 9.09 4.99 15.56; Ga81 7.89 6.20 16.30; Hf105 11.80 5.88 18.55; C125 6.95 6.74 19.00; N126 8.05 6.05 18.29; C127 8.15 4.63 18.68; H128 7.15 6.75 20.07; H129 6.86 7.76 18.63; H130 6.02 6.22 18.80; H131 9.03 4.19 18.22; H132 7.26 4.10 18.34; H133 8.22 4.54 19.77; O134 10.39 7.10 19.43; H135 8.93 6.52 18.58; H136 10.37 7.16 20.39"}, "notes_on_the_results": {"doubts": ["The path's start lies 0.65 eV above the adsorbed complex. No path up to it was converged, so a higher saddle may lie there. Or a much easier way may start from that complex.", "Another proposed path, which might be lower, came to nothing in DFT. It reacted in another way first.", "At the saddle none of the step's own bonds is clearly forming or breaking: each is either well beyond a bond's length or little changed by the unstable mode, in which H135 moves most. So it's either a very loose saddle or that of another motion on the way, such as a group's turning. Values that rest on it are this path's, and a better path may lie lower.", "This path's product lies 1.0 eV above the lowest that was found in r²SCAN+rVV10, so the rise to it is this path's alone, and the step's may be far lower."]}, "run_times": ["search for the lowest product with the learned potential PET-MAD and D3(BJ), 2 runs (136 to 143 atoms): 645 to 698 s each on 16 vCPUs (AMD EPYC, Intel Xeon).", "first guesses at the step's saddles with the learned potential PET-MAD and D3(BJ), 3 runs (136 to 143 atoms): 642 to 998 s each on 16 vCPUs (AMD EPYC).", "relaxations with a learned potential, and not DFT, 4 runs (126 to 136 atoms): 27 to 73 s each on one shared H100.", "checks of the proposed structures with the learned potential PET-MAD and D3(BJ), 4 runs (136 to 143 atoms): 66 to 983 s each on 8 vCPUs (AMD EPYC, Intel Xeon).", "r²SCAN+rVV10 relaxation in our DFT code, with the learned potential PET-MAD choosing the steps, 22 runs (105 to 136 atoms): 50 to 233 s each on 16 vCPUs (AMD EPYC, Intel Xeon).", "r²SCAN+rVV10 single point in our DFT code, with a search for lower electronic states, 33 runs (105 to 136 atoms): 77 to 399 s each on 16 vCPUs (AMD EPYC, AMD EPYC 9755, Intel Xeon, Intel Xeon 6975P-C, Intel Xeon Platinum 8488C).", "r²SCAN+rVV10 relaxation of a molecule in our DFT code, with the learned potential PET-MAD choosing the steps (38 atoms): 103 s on 16 vCPUs (AMD EPYC).", "r²SCAN+rVV10 single point of a molecule in our DFT code, with a search for lower electronic states (38 atoms): 48 s on 16 vCPUs (AMD EPYC).", "search for the step's paths with the learned potential PET-MAD and D3(BJ), 2 runs (136 atoms): 8,327 to 11,200 s each on 16 vCPUs (Intel Xeon).", "searches for saddles and their ends with a learned potential, and not DFT, 6 runs (136 atoms): 14 to 664 s each on one shared H100.", "r²SCAN+rVV10 relaxation of a molecule in our DFT code, with the learned potential PET-MAD choosing the steps, 4 runs (3 to 10 atoms): 12 to 86 s each on 8 vCPUs (AMD EPYC, Intel Xeon).", "r²SCAN+rVV10 single point of a molecule in our DFT code, with a search for lower electronic states, 7 runs (3 to 10 atoms): 15 to 36 s each on 8 vCPUs (AMD EPYC, Intel Xeon).", "r²SCAN+rVV10 search for saddles and their ends in our DFT code, with the learned potential PET-MAD choosing the steps, 2 runs (136 atoms): 6,606 to 10,164 s each on 16 vCPUs (Intel Xeon).", "rev-vdW-DF2 single point in our DFT code, with a search for lower electronic states, 2 runs (126 to 133 atoms): 61 to 217 s each on 16 vCPUs (AMD EPYC, Intel Xeon).", "RPBE single point in our DFT code, with a search for lower electronic states, 2 runs (126 to 133 atoms): 51 to 52 s each on 16 vCPUs (AMD EPYC, Intel Xeon).", "HSE06-D3(BJ) single point in our DFT code, with a search for lower electronic states, 2 runs (126 to 133 atoms): 21 to 27 s each on one H100.", "ωB97M-V single point in our DFT code, with a search for lower electronic states (126 atoms): 30 s on one H100.", "rev-vdW-DF2 single point of a molecule in our DFT code, with a search for lower electronic states, 3 runs (3 to 10 atoms): 11 to 30 s each on 8 vCPUs (AMD EPYC, Intel Xeon).", "RPBE single point of a molecule in our DFT code, with a search for lower electronic states, 3 runs (3 to 10 atoms): 6 to 15 s each on 8 vCPUs (AMD EPYC, Intel Xeon).", "HSE06-D3(BJ) single point of a molecule in our DFT code, with a search for lower electronic states, 3 runs (3 to 10 atoms): 12 to 36 s each on 8 vCPUs (AMD EPYC, Intel Xeon).", "rev-vdW-DF2 single points on 5 structures in our DFT code, with a search for lower electronic states (136 atoms): 316 s on 16 vCPUs (Intel Xeon 6975P-C).", "RPBE single points on 5 structures in our DFT code, with a search for lower electronic states (136 atoms): 277 s on 16 vCPUs (Intel Xeon 6975P-C).", "HSE06-D3(BJ) single points on 5 structures in our DFT code, with a search for lower electronic states (136 atoms): 81 s on one H100.", "r²SCAN+rVV10 single points on 5 structures in our DFT code, with a search for lower electronic states (136 atoms): 1,554 s on 16 vCPUs (Intel Xeon 6975P-C).", "r²SCAN+rVV10 force constants by finite differences in our DFT code, 9 runs (126 to 136 atoms): 364 to 1,749 s each on 16 vCPUs (AMD EPYC, AMD EPYC 9755, Intel Xeon).", "r²SCAN+rVV10 force constants by finite differences in our DFT code, 3 runs (3 to 10 atoms): 35 to 376 s each on 8 vCPUs (AMD EPYC, Intel Xeon).", "rev-vdW-DF2 single points on 4 structures in our DFT code, with a search for lower electronic states (136 atoms): 329 s on 16 vCPUs (Intel Xeon).", "RPBE single points on 4 structures in our DFT code, with a search for lower electronic states (136 atoms): 158 s on 16 vCPUs (AMD EPYC).", "HSE06-D3(BJ) single points on 4 structures in our DFT code, with a search for lower electronic states (136 atoms): 62 s on one H100.", "r²SCAN+rVV10 single points on 4 structures in our DFT code, with a search for lower electronic states (136 atoms): 2,978 s on 16 vCPUs (Intel Xeon)."]}